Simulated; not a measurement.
{"series": "Ions by the loss of OH from Si(OH)ₙ(OEt), in the gas", "what_changes": "the number of OH ligands, n", "about": "These values are gathered from the members' own records, and the series may have further members that aren't given here. A pair of members is compared in the methods that have both. The methods disagree on it if two put it in opposite orders, each by more than any stated margin, and it's otherwise too close to tell if one is within that margin. Signs are counted likewise. A percentage is null where the mean size is within the margin. Agreement between methods doesn't show that they're right.", "quantities": [{"quantity": "the threshold at 0 K of dissociative attachment, with the electron on what is lost, in eV", "methods_and_checks": ["A threshold is the least energy that an electron has to bring for the parts at rest, with no barrier or resonance calculated, and a negative one means that the step gives out energy. Single points in PySCF, in a triple-zeta basis with diffuse functions (quadruple zeta for CCSD(T)), on ωB97X-D3(BJ) structures, with a shared spin–orbit shift and, unless the value is vertical, zero-point energy. A member may never have been made. Each ion has the lowest form that any start reached. Other isomers weren't searched for, and may lie lower. Thresholds of attachment aren't checked against measurements."], "members": [{"member": "e⁻ + Si(OH)(OEt) → Si(OEt) + OH⁻", "ωB97M-V": 3.67, "PBE0-D3(BJ)": 3.55, "r²SCAN-D4": 3.55, "B2GP-PLYP-D3(BJ)": 3.53, "CCSD(T)": 3.55}, {"member": "e⁻ + Si(OH)2(OEt) → Si(OH)(OEt) + OH⁻", "ωB97M-V": 1.51, "PBE0-D3(BJ)": 1.85, "r²SCAN-D4": 1.96, "B2GP-PLYP-D3(BJ)": 1.66, "CCSD(T)": 1.6}, {"member": "e⁻ + Si(OH)3(OEt) → Si(OH)2(OEt) + OH⁻", "ωB97M-V": 4.22, "PBE0-D3(BJ)": 4.05, "r²SCAN-D4": 4.0, "B2GP-PLYP-D3(BJ)": 4.08, "CCSD(T)": 4.15}], "agreement": {"margin": 0.05, "all methods": {"on_each_member's_sign": {"agree": 3, "disagree": 0}, "on_each_pair's_order": {"agree": 3, "disagree": 0}}, "PBE0-D3(BJ) against ωB97M-V": {"on_each_member's_sign": {"agree": 3, "disagree": 0}, "on_each_pair's_order": {"agree": 3, "disagree": 0}, "mean_difference": 0.0167, "mean_absolute_difference_as_percent_of_the_mean_size": 6.7, "mean_absolute_difference_in_changes_between_members_as_percent_of_their_mean_size": 18.8}, "r²SCAN-D4 against ωB97M-V": {"on_each_member's_sign": {"agree": 3, "disagree": 0}, "on_each_pair's_order": {"agree": 3, "disagree": 0}, "mean_difference": 0.0367, "mean_absolute_difference_as_percent_of_the_mean_size": 8.4, "mean_absolute_difference_in_changes_between_members_as_percent_of_their_mean_size": 24.7}, "B2GP-PLYP-D3(BJ) against ωB97M-V": {"on_each_member's_sign": {"agree": 3, "disagree": 0}, "on_each_pair's_order": {"agree": 3, "disagree": 0}, "mean_difference": -0.0433, "mean_absolute_difference_as_percent_of_the_mean_size": 4.6, "mean_absolute_difference_in_changes_between_members_as_percent_of_their_mean_size": 10.7}, "CCSD(T) against ωB97M-V": {"on_each_member's_sign": {"agree": 3, "disagree": 0}, "on_each_pair's_order": {"agree": 3, "disagree": 0}, "mean_difference": -0.0333, "mean_absolute_difference_as_percent_of_the_mean_size": 3.0, "mean_absolute_difference_in_changes_between_members_as_percent_of_their_mean_size": 7.7}}}, {"quantity": "the threshold at 0 K of dissociative ionisation, in eV", "methods_and_checks": ["A threshold is the least energy that an electron has to bring for the parts at rest, with no barrier or resonance calculated, and a negative one means that the step gives out energy. Single points in PySCF, in a triple-zeta basis with diffuse functions (quadruple zeta for CCSD(T)), on ωB97X-D3(BJ) structures, with a shared spin–orbit shift and, unless the value is vertical, zero-point energy. A member may never have been made. Each ion has the lowest form that any start reached. Other isomers weren't searched for, and may lie lower. The check that follows covers only the members that are marked as within it. On 16 measured thresholds of dissociative ionisation (of halomethanes, three hydrides and three carbonyls), ωB97M-V is off by a mean of 0.25 eV (2.1%), which passes the limit of 3% that was set beforehand, as do its trends."], "members": [{"member": "e⁻ + Si(OH)(OEt) → Si(OEt)⁺ + OH + 2 e⁻", "ωB97M-V": 11.29, "PBE0-D3(BJ)": 11.35, "r²SCAN-D4": 11.4, "B2GP-PLYP-D3(BJ)": 11.3, "CCSD(T)": 11.42}, {"member": "e⁻ + Si(OH)2(OEt) → Si(OH)(OEt)⁺ + OH + 2 e⁻", "ωB97M-V": 11.91, "PBE0-D3(BJ)": 11.92, "r²SCAN-D4": 11.93, "B2GP-PLYP-D3(BJ)": 11.95, "CCSD(T)": 12.1}, {"member": "e⁻ + Si(OH)3(OEt) → Si(OH)2(OEt)⁺ + OH + 2 e⁻", "ωB97M-V": 12.16, "PBE0-D3(BJ)": 12.08, "r²SCAN-D4": 12.1, "B2GP-PLYP-D3(BJ)": 12.13, "CCSD(T)": 12.28}], "agreement": {"margin": 0.05, "all methods": {"on_each_member's_sign": {"agree": 3, "disagree": 0}, "on_each_pair's_order": {"agree": 3, "disagree": 0}}, "PBE0-D3(BJ) against ωB97M-V": {"on_each_member's_sign": {"agree": 3, "disagree": 0}, "on_each_pair's_order": {"agree": 3, "disagree": 0}, "mean_difference": -0.00333, "mean_absolute_difference_as_percent_of_the_mean_size": 0.4, "mean_absolute_difference_in_changes_between_members_as_percent_of_their_mean_size": 16.1}, "r²SCAN-D4 against ωB97M-V": {"on_each_member's_sign": {"agree": 3, "disagree": 0}, "on_each_pair's_order": {"agree": 3, "disagree": 0}, "mean_difference": 0.0233, "mean_absolute_difference_as_percent_of_the_mean_size": 0.5, "mean_absolute_difference_in_changes_between_members_as_percent_of_their_mean_size": 19.5}, "B2GP-PLYP-D3(BJ) against ωB97M-V": {"on_each_member's_sign": {"agree": 3, "disagree": 0}, "on_each_pair's_order": {"agree": 3, "disagree": 0}, "mean_difference": 0.00667, "mean_absolute_difference_as_percent_of_the_mean_size": 0.2, "mean_absolute_difference_in_changes_between_members_as_percent_of_their_mean_size": 8.0}, "CCSD(T) against ωB97M-V": {"on_each_member's_sign": {"agree": 3, "disagree": 0}, "on_each_pair's_order": {"agree": 3, "disagree": 0}, "mean_difference": 0.147, "mean_absolute_difference_as_percent_of_the_mean_size": 1.2, "mean_absolute_difference_in_changes_between_members_as_percent_of_their_mean_size": 8.0}}}, {"quantity": "the threshold at 0 K of dissociative attachment, with the electron on what remains, in eV", "methods_and_checks": ["A threshold is the least energy that an electron has to bring for the parts at rest, with no barrier or resonance calculated, and a negative one means that the step gives out energy. Single points in PySCF, in a triple-zeta basis with diffuse functions (quadruple zeta for CCSD(T)), on ωB97X-D3(BJ) structures, with a shared spin–orbit shift and, unless the value is vertical, zero-point energy. A member may never have been made. Each ion has the lowest form that any start reached. Other isomers weren't searched for, and may lie lower. Thresholds of attachment aren't checked against measurements."], "members": [{"member": "e⁻ + Si(OH)(OEt) → Si(OEt)⁻ + OH", "ωB97M-V": 5.03, "PBE0-D3(BJ)": 4.58, "r²SCAN-D4": 4.54, "B2GP-PLYP-D3(BJ)": 4.91, "CCSD(T)": 4.89}, {"member": "e⁻ + Si(OH)3(OEt) → Si(OH)2(OEt)⁻ + OH", "ωB97M-V": 4.42, "PBE0-D3(BJ)": 4.37, "r²SCAN-D4": 4.45, "B2GP-PLYP-D3(BJ)": 4.54, "CCSD(T)": 4.53}], "agreement": {"margin": 0.05, "all methods": {"on_each_member's_sign": {"agree": 2, "disagree": 0}, "on_each_pair's_order": {"agree": 1, "disagree": 0}}, "PBE0-D3(BJ) against ωB97M-V": {"on_each_member's_sign": {"agree": 2, "disagree": 0}, "on_each_pair's_order": {"agree": 1, "disagree": 0}, "mean_difference": -0.25, "mean_absolute_difference_as_percent_of_the_mean_size": 5.3, "mean_absolute_difference_in_changes_between_members_as_percent_of_their_mean_size": 65.6}, "r²SCAN-D4 against ωB97M-V": {"on_each_member's_sign": {"agree": 2, "disagree": 0}, "on_each_pair's_order": {"agree": 1, "disagree": 0}, "mean_difference": -0.23, "mean_absolute_difference_as_percent_of_the_mean_size": 5.5, "mean_absolute_difference_in_changes_between_members_as_percent_of_their_mean_size": 85.2}, "B2GP-PLYP-D3(BJ) against ωB97M-V": {"on_each_member's_sign": {"agree": 2, "disagree": 0}, "on_each_pair's_order": {"agree": 1, "disagree": 0}, "mean_difference": 0.0, "mean_absolute_difference_as_percent_of_the_mean_size": 2.5, "mean_absolute_difference_in_changes_between_members_as_percent_of_their_mean_size": 39.3}, "CCSD(T) against ωB97M-V": {"on_each_member's_sign": {"agree": 2, "disagree": 0}, "on_each_pair's_order": {"agree": 1, "disagree": 0}, "mean_difference": -0.015, "mean_absolute_difference_as_percent_of_the_mean_size": 2.6, "mean_absolute_difference_in_changes_between_members_as_percent_of_their_mean_size": 41.0}}}]}